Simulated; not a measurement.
{"formula": "TlCdAsBr6", "space_group": "P312", "property": "refractive index and optical absorption", "method": {"name": "r²SCAN+rVV10 by independent particles, moved to HSE06's gap, without excitons, local fields, phonons or spin–orbit coupling", "program": "dft", "known_error": "In our tests on 54 crystals with direct gaps over 1.2 eV, it missed the refractive index measured below the gap by 3% on average, while Abbe numbers were about a quarter too high, and absorption near the edge was often only half the measured."}, "notes": ["The onsets share the error of HSE06's gap. In our tests on 150 semiconductors to which it gave 1 to 4 eV, HSE06 missed the measured gap by 0.3 eV on average, and was up to about 1 eV too narrow in ionic ones.", "In our tests on five halides of Tl or Pb, HSE06's gap with the coupling was 0.4 to 1.0 eV narrower than the measured one.", "The remaining notes are on the crystal's structure and ground state.", "Without spin–orbit coupling, the gap in r²SCAN+rVV10 of a halide of Tl or Pb is typically about 10% too narrow.", "With spin–orbit coupling a gap in r²SCAN+rVV10 is usually too narrow, so it needn't be nearer the real one than the gap without."], "caution": "Some of these results are doubtful; see the notes after them.", "values": {"refractive_index_at_long_wavelengths": 2.24, "electronic_permittivity": 5.02, "refractive_index_at_589_nm": 2.4, "refractive_index_at_589_nm_by_polarisation": {"across c": 2.4, "along c": 2.41}, "birefringence_at_long_wavelengths": 0.014, "birefringence_at_589_nm": 0.018, "abbe_number": 9.5, "onset_of_direct_absorption_at_1_per_μm_eV": 3.36, "onset_above_band_gap_eV": 0.32, "onset_of_direct_absorption_at_10_per_μm_eV": 3.48, "direct_absorption_at_589_nm_per_μm": 0, "efficiency_of_an_ideal_solar_cell_0.5_μm_thick_by_direct_absorption_percent": 1.7}, "structure": {"cell": {"a": 6.989, "c": 7.033}, "sites": [["Tl", "1a", 0, 0, 0], ["Cd", "1d", "1/3", "2/3", 0.5], ["As", "1f", "2/3", "1/3", 0.5], ["Br", "6l", 0.3754, 0.0117, 0.7234]], "relaxed_in": "r²SCAN+rVV10", "starting_structure": "a calculated one from the Alexandria database"}, "ground_state": {"method": "r²SCAN+rVV10", "program": "dft", "energy_above_hull_meV_per_atom": 61, "magnetic_order": "none"}, "notes_on_the_results": {"notes": ["Every transition is moved up by 0.44 eV, which makes the least direct gap 3.36 eV, as in HSE06. The band gap in HSE06 is 3.04 eV, and without phonons nothing is absorbed between the two.", "The transition across r²SCAN+rVV10's least direct gap, at Γ, is allowed: its Kane energy 2|p|²/m is 1.66 eV, as a mean over polarisations (0.00 across c and 5.0 along c).", "Up to 10 eV, the mean ε₂, smoothed by 0.1 eV, has peaks of 8.4 at 3.9 eV, 7.5 at 5.4 eV, 3.8 at 6.9 eV and 4.2 at 9.2 eV.", "Sunlight (AM1.5G) offers 1.6 mA/cm² above the band gap of 3.04 eV, of which a film 500 nm thick on a mirror, with no reflection at its front, absorbs 0.7 by direct transitions. With only the radiative loss of a perfect absorber with that gap, a film's efficiency would be 1.7%. With so indirect a gap a real film also absorbs with a phonon's help, as silicon does, and could be far more efficient.", "Spin–orbit coupling, which is left out, narrows the least direct gap by 0.10 eV, and may move the onsets by as much."]}, "run_times": {"this_property": ["HSE06 single point with band energies (9 atoms, 4×4×4 k-mesh, bands at 5 k-points): 49 s on 16 vCPUs (Intel Xeon).", "r²SCAN+rVV10 single point with independent-particle optics (9 atoms, 4×4×4 k-mesh, 97 bands, k·p interpolation between the k-points): 55 s on 4 vCPUs (Intel Xeon).", "r²SCAN+rVV10 single point with independent-particle optics (9 atoms, 4×4×4 k-mesh, 1 k-point for the optics, 22 empty bands): 39 s on 4 vCPUs (Intel Xeon).", "Together these used 19 vCPU-minutes."]}}